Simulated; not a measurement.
{"formula": "Ti2Mn2CoRhSi2", "space_group": "P-4m2", "property": "electric field gradients and quadrupole couplings", "method": {"name": "r²SCAN", "program": "dft", "known_error": "In our tests on 74 crystals, 83 quadrupole couplings of various elements lay typically 10% from the measured ones, and within 25% four times in five, though small ones can be far off."}, "notes": ["The gradients are for atoms at rest. Vzz is the tensor's principal value of largest size. A coupling is the size of eQVzz/h, for the isotope's tabulated quadrupole moment Q (Stone, IAEA, INDC(NDS)-0833, 2021). A site's number counts its element's sites in the structure's order.", "The remaining notes are on the crystal's structure and ground state.", "r²SCAN puts the magnetic metals Cr, Fe and Co too low in energy beside many of their compounds, so one that has been made can seem unstable, most of all where that element is among its competing phases.", "In an intermetallic compound, boride, carbide or silicide of a transition metal, the gap in r²SCAN can be too wide as well as too narrow."], "caution": "Some of these results are doubtful; see the notes after them.", "values": {"sites": {"Ti": {"Vzz_1e21_V_per_m2": 0.68, "asymmetry": 0.89, "isotope": "49Ti", "quadrupole_coupling_size_MHz": 4.05, "highest_NQR_line_MHz": 0.795}, "Mn1": {"Vzz_1e21_V_per_m2": -1.1, "asymmetry": 0.0, "isotope": "55Mn", "quadrupole_coupling_size_MHz": 8.77, "highest_NQR_line_MHz": 2.63}, "Mn2": {"Vzz_1e21_V_per_m2": 1.37, "asymmetry": 0.0, "isotope": "55Mn", "quadrupole_coupling_size_MHz": 10.9, "highest_NQR_line_MHz": 3.28}, "Co": {"Vzz_1e21_V_per_m2": -0.58, "asymmetry": 0.0, "Vzz_axis": "along c", "isotope": "59Co", "quadrupole_coupling_size_MHz": 5.86, "highest_NQR_line_MHz": 1.26}, "Rh": {"Vzz_1e21_V_per_m2": 1.07, "asymmetry": 0.0}, "Si": {"Vzz_1e21_V_per_m2": 0.29, "asymmetry": 0.93}}}, "structure": {"cell": {"a": 4.078, "c": 5.778}, "sites": [["Ti", "2g", 0, 0.5, 0.2431], ["Mn", "1a", 0, 0, 0], ["Mn", "1c", 0.5, 0.5, 0.5], ["Co", "1b", 0.5, 0.5, 0], ["Rh", "1d", 0, 0, 0.5], ["Si", "2g", 0, 0.5, 0.7559]], "relaxed_in": "r²SCAN", "starting_structure": "a calculated one from the Open Quantum Materials Database"}, "ground_state": {"method": "r²SCAN", "program": "dft", "energy_above_hull_meV_per_atom": 83, "magnetic_order": "none"}, "notes_on_the_results": {"notes": ["By Löwdin's projections, Co's d orbitals hold 7.96 electrons, and dxy + dx²−y² − (dxz + dyz)/2 − dz² is −0.01, with z along the axis of Vzz. These counts move charge from anions to cations, so they compare only between sites with like neighbours, and to about 0.03 electron. A positive imbalance makes Vzz more positive, but uneven p orbitals, which aren't counted, often outweigh it.", "Where the asymmetry is near 1, Vzz's sign and axis say little."]}, "run_times": {"this_property": ["r²SCAN single point with electric field gradients (8 atoms, 392 k-points): 13 s on 4 vCPUs (AMD EPYC).", "r²SCAN single point (8 atoms, 392 k-points): 18 s on 4 vCPUs (AMD EPYC).", "Together these used 2.1 vCPU-minutes."]}}